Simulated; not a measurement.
{"formula": "Hg2TeO3", "space_group": "Pma2", "property": "electric field gradients and quadrupole couplings", "method": {"name": "r²SCAN+rVV10", "program": "dft", "known_error": "These runs use's own PAW data, which differ from the ground state's."}, "notes": ["The gradients are for atoms at rest. Vzz is the tensor's principal value of largest size. A coupling is the size of eQVzz/h, for the isotope's tabulated quadrupole moment Q (Stone, IAEA, INDC(NDS)-0833, 2021). A site's number counts its element's sites in the structure's order.", "Spin–orbit coupling is left out, which can move the gradients at and beside Hg and Te. In our tests it moved some heavy elements' by next to nothing, and Bi's in Bi₂Se₃ by over half.", "We haven't compared a gradient at Hg with measurement, so the known error doesn't cover it.", "The remaining notes are on the crystal's structure and ground state.", "The gap in r²SCAN+rVV10 is typically 20 to 30% too narrow, by our tests."], "structure": {"cell": {"a": 11.258, "b": 5.841, "c": 3.546}, "sites": [["Hg", "4d", 0.0605, 0.1849, 0], ["Te", "2c", 0.25, 0.5612, 0.4166], ["O", "2c", 0.25, 0.2491, 0.5208], ["O", "4d", 0.1244, 0.5339, 0.053]], "relaxed_in": "r²SCAN+rVV10", "starting_structure": "a calculated one from the Materials Project"}, "values": {"sites": {"Hg": {"Vzz_1e21_V_per_m2": -54.8, "asymmetry": 0.38, "Vzz_axis": "towards a neighbouring O", "isotope": "201Hg", "quadrupole_coupling_size_MHz": 513, "highest_NQR_line_MHz": 263}, "Te": {"Vzz_1e21_V_per_m2": -53.1, "asymmetry": 0.1}, "O1": {"Vzz_1e21_V_per_m2": 11.4, "asymmetry": 0.45, "isotope": "17O", "quadrupole_coupling_size_MHz": 7.07, "highest_NQR_line_MHz": 2.05}, "O2": {"Vzz_1e21_V_per_m2": 8.73, "asymmetry": 0.67, "isotope": "17O", "quadrupole_coupling_size_MHz": 5.4, "highest_NQR_line_MHz": 1.51}}}, "ground_state": {"method": "r²SCAN+rVV10", "program": "dft", "energy_above_hull_meV_per_atom": 46, "magnetic_order": "none"}, "notes_on_the_results": {"notes": ["The remaining notes are on the crystal's structure and ground state.", "The crystal lies 46 meV per atom above another structure of this formula, one built by analogy with a form of Hg₂SeO₃, in space group Ibam."]}, "run_times": {"this_property": ["r²SCAN+rVV10 single point with electric field gradients (12 atoms, 160 k-points): 25 s on 4 vCPUs (Intel Xeon)."]}}